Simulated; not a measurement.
{"fragment": "CH3I", "formula": "CH3I", "face": "W(110)", "about": "Part of a network of reactions for the thermal atomic layer deposition of W on itself. The slab was cut from the crystal at rev-vdW-DF2's lattice (a = 3.172 Å), and is 6.7 Å thick, with its lowest 50% of atoms held. In rev-vdW-DF2's tests of this slab with Cl, CO and an adatom, a finer k-mesh than the energies' moved an energy of adsorption by up to 0.04 eV (2.1%), a wider cell (where the site was the same) by 0.010 eV (0.5%), and more held layers by 0.02 eV (0.8%), where the percentages are of those energies' mean size.", "method": "Plane-wave PAW DFT. rev-vdW-DF2 made the structures and vibrations, from starts that learned potentials proposed, and r²SCAN+rVV10, optB88-vdW and RPBE are single points on those structures. optB88-vdW is close kin to rev-vdW-DF2, so their agreement shows little, and RPBE has no dispersion, so it binds large fragments too weakly. A star marks what is adsorbed. Each fragment is alone in its cell on a clean face, where a film that grows is crowded and rough. Energies are electronic, with no zero-point energy unless they say so. The slab is W64, with its lowest 32 atoms held, in a cell of 1.14 nm² by 25 Å, with a dipole correction. Its k-mesh is 3×3 for structures and 3×3 for energies, which are extrapolated from a Gaussian smearing of 0.2 eV. Each energy had a search for lower electronic states. rev-vdW-DF2's also tested for a magnet, and the other methods have spin only where it found one. Free molecules and solids were relaxed in rev-vdW-DF2 too, in cells and meshes of their own, and each method has one cutoff for them and the slab. Atoms count as bonded within 1.22 times the sum of their covalent radii plus 0.1 Å, and hollows of different stacking aren't told apart. Wavenumbers are with the slab held still, so by the reduced mass the stretch of a bond to one of its atoms is too low, by up to about half where that atom is much the lighter.", "search": "The learned potential PET-MAD relaxed 40 starts, which were made by docking it at random sites. It then tried 16 changes to the lowest. Another learned potential relaxed 96 more starts. DFT relaxed 5 of the proposed structures.", "known_errors": ["Against 9 binding energies of H, O and small molecules on Ru, Rh and Ir, derived from measurements, the mean absolute error was 0.33 eV (29% of the mean size) in rev-vdW-DF2, 0.49 (43%) in r²SCAN+rVV10, 0.33 (29%) in optB88-vdW and 0.29 (25%) in RPBE. In rev-vdW-DF2, all of them were too strong. RPBE's error is mostly that of NH₃ and two alkanes, which it binds too weakly or not at all. In rev-vdW-DF2, 7 differences between them of over 0.2 eV (0.61 on average) were 25% off, and 100% had the right sign. So rev-vdW-DF2 missed our pass mark (0.2 eV and 25%, with differences under 50% off and 85% right in sign). Trends between faces are barely tested. No measured case had a halogen, a precursor or a large ligand, or was on Mo or a compound.", "A random 75 early fragments were searched again, about three times as hard and from another seed. In rev-vdW-DF2 that found a state over 0.1 eV lower (3% of a mean formation energy) in 6 of them, by at most 0.8 eV. The larger ones among them had had about 50 to 65 starts on PET-MAD, where later ones have 112."], "adsorption_energy_eV": {"reaction": "CH3I(g) → CH3I*", "rev-vdW-DF2": -1.23, "r²SCAN+rVV10": -1.43, "optB88-vdW": -1.2, "RPBE": -0.53, "range": "0.90 eV, 82% of their mean size (0.23 eV without RPBE)", "signs": "agree"}, "formation_energy_eV": {"reaction": "CH4(g) + HI(g) → CH3I* + H2(g)", "rev-vdW-DF2": -0.58, "r²SCAN+rVV10": -0.69, "optB88-vdW": -0.56, "RPBE": 0.2, "range": "0.89 eV, 175% of their mean size (0.13 eV without RPBE)", "signs": "differ, but only by RPBE's"}, "desorption": {"about": "Whole, by detailed balance with an ideal gas, assuming that every collision sticks with no barrier, on 15 sites a nm². It may react sooner. The adsorbate's atoms vibrate harmonically on a rigid slab, with imaginary modes and those under 50 cm⁻¹ raised to that, which understates the entropy of what is loosely bound.", "°C": [200, 300, 400], "rev-vdW-DF2_zero_point_change_on_adsorbing_eV": -0.0, "free_energy_of_adsorption_at_10_Pa_eV": {"rev-vdW-DF2": [-0.11, 0.12, 0.34], "r²SCAN+rVV10": [-0.3, -0.07, 0.15], "optB88-vdW": [-0.07, 0.16, 0.38], "RPBE": [0.6, 0.82, 1.04]}, "log10_rate_constant_per_s": {"rev-vdW-DF2": [2.7, 4.8, 6.3], "r²SCAN+rVV10": [0.7, 3.1, 4.9], "optB88-vdW": [3.1, 5.2, 6.6], "RPBE": [10.2, 11.0, 11.5], "range": [9.5, 7.9, 6.6], "range_without_RPBE": [2.4, 2.1, 1.7]}}, "in_rev-vdW-DF2": {"bonded": "I to 2 W", "bonds_to_the_slab_Å": {"I5–W(s)": [2.82, 2.85]}, "own_bonds_Å": {"C1–H2": 1.1, "C1–H3": 1.09, "C1–H4": 1.09, "C1–I5": 2.25}, "bader_charge_e": -0.05, "bader_charges_e": {"C1": -0.2, "H2": 0.05, "H3": 0.05, "H4": 0.04, "I5": 0.01}, "work_function_eV": {"clean": 5.02, "with_it": 4.24}, "d_band_centre_of_the_bonded_atoms_when_clean_eV": 0.0, "largest_move_of_a_slab_atom_Å": 0.06, "wavenumbers_cm-1": "44 55 82 92 106 127 375 773 778 1141 1382 1388 2949 3074 3104", "poses_and_their_eV_above_it_on_the_structures_mesh": [["I to 2 W", 0.0], ["I to 3 W", 0.14]], "structure_Å": "C1 0.00 0.00 3.66; H2 0.83 -0.11 2.96; H3 -0.17 1.04 3.96; H4 0.06 -0.69 4.51; I5 -1.82 -0.61 2.49; W(s) -1.06 -1.86 0.05; W(s) -2.03 0.78 0.04"}, "run_times": ["a search for a fragment's poses with the learned potential PET-MAD (69 atoms): 143 s on 16 vCPUs (AMD EPYC).", "relaxations with a learned potential, and not DFT (69 atoms): 4 s on one shared H100.", "rev-vdW-DF2 relaxation of a slab, 6 runs (64 to 69 atoms): 78 to 371 s each on 16 vCPUs (AMD EPYC, Intel Xeon).", "rev-vdW-DF2 single point on a slab, with a search for lower electronic states, 3 runs (64 to 69 atoms): 122 to 382 s each on 16 vCPUs (AMD EPYC, Intel Xeon).", "r²SCAN+rVV10 single point on a slab, with a search for lower electronic states, 2 runs (64 to 69 atoms): 137 to 151 s each on 16 vCPUs (AMD EPYC).", "optB88-vdW single point on a slab, with a search for lower electronic states, 2 runs (64 to 69 atoms): 45 to 195 s each on 16 vCPUs (AMD EPYC, Intel Xeon).", "RPBE single point on a slab, with a search for lower electronic states, 2 runs (64 to 69 atoms): 29 to 104 s each on 16 vCPUs (AMD EPYC, Intel Xeon).", "rev-vdW-DF2 force constants of an adsorbate by finite differences in the DFT code (69 atoms): 1,387 s on 16 vCPUs (AMD EPYC)."]}